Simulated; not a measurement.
{"property": "capture of carriers at a defect's level", "host": "silicon", "formula": "Si", "space_group": "Fd-3m", "defect": "As on a site of Si next to an interstitial Cl", "symbol": "As_Si–Cl_i", "level": "(+2/+1)", "series": ["Capture at the levels of As_Si–Cl_i in silicon", "Capture at the (+2/+1) level of As_Si in silicon, alone and with a neighbouring defect", "Capture at the (+2/+1) level of Cl_i in silicon, alone and with a neighbouring defect"], "method": "Every value is calculated by DFT, and not measured, in our plane-wave PAW DFT code. Each is under its method's name: the screened hybrid HSE06; DD-r²SCAN, which is r²SCAN with a share of 1/ε∞ = 0.089 of unscreened exact exchange; the middle-range hybrid HISS; or plain r²SCAN, whose gap is too narrow. The cell has 216 sites, on r²SCAN's lattice, with a shifted 2×2×2 k-mesh and smooth cutoffs centred on 390 eV (HSE06, DD-r²SCAN, HISS and r²SCAN). Each charge's start came from a search of many sites, shapes and spins in r²SCAN and HSE06, on an earlier build. HSE06 relaxed those starts. To find two states that a downhill path joins, one charge's structure is then given the other charge and relaxed. Each method relaxed both states at those spins, and followed each along the line through the minima, with closed shells kept unpolarised. Lower electronic states were searched for at both minima's structures, and not at the other points. The points take a looser SCF tolerance than the default, which moved a test's energy by under 0.2 meV. Where the carrier leaves its orbital on the defect, the difference of the two curves is extended as a straight line. Levels have Kumagai and Oba's correction (Phys. Rev. B 89, 195205), and count from that method's own band edges. Cross-sections follow Alkauskas, Yan and Van de Walle (Phys. Rev. B 90, 075202), on each method's anharmonic curves. All take HSE06's electron–phonon coupling with the bands within 26 meV of the edge, uncorrected for the cell's charge, and a point charge's Sommerfeld factor at HSE06's harmonic mean mass. That analysis is by our own code. There is no spin–orbit coupling, dispersion term, vibrational entropy or narrowing of the gap by vibrations.", "lab_check": {"result": "This kind missed most of the marks that were set before it was compared with measurements. Only its levels passed. The figures are HSE06's, mostly for Si, Ge and GaN, and no gate oxide or silicon nitride was checked.", "levels": "Passed in HSE06 and DD-r²SCAN, and missed in the other two. 55 of 57 were found, and missed by 0.13 eV on average (10% of the gap), and by up to 0.67. DD-r²SCAN's missed by 0.13, HISS's by 0.18 and r²SCAN's by 0.28. Differences within a host missed by 0.14 eV, which is 90% of their mean size, though those over 0.2 eV had the right sign in 93% of pairs. The only three in oxides (Ga₂O₃ and ZnO) were all about 0.4 eV too shallow (34 to 71% of their depth). HSE06's gaps of GaN and AlN are 8% too narrow, and the other hybrids' 5 to 16% too wide. Oxides' gaps may be further off.", "relaxation_energies": "Missed. 20 were too large by 0.17 eV on average (53% of the measured mean), as an offset and not a factor, and the other hybrids' were larger still. In GaN about 0.07 eV of that comes from how the measured ones are defined. Changes within a host were good to 28%, and those over 0.1 eV had the right sign in 96% of pairs. Ten phonon energies were 37% too low, largely as they leave out the ions beyond the cell.", "light": "Missed. All 16 energies were too low, by 0.45 eV on average (17%; DD-r²SCAN's missed by 12% and HISS's by 11%) and by up to 1.3 in ZnO, though changes over 0.2 eV within a host all had the right sign. Ten widths in GaN were within 11% on average, but their order was unreliable.", "cross_sections": "Missed badly. 30 of 44 got a value. The 16 that release under three times their relaxation energy were off by a median factor of 10, and by up to 10⁵. The other 14 were off by a median factor of about 6,000, and by up to 10¹⁰ or more, nearly all too low, as were all 7 at attractive centres.", "barriers": "Missed. The cross-sections' own had a value for only 11, which missed by 0.02 eV on average, or as much as their size. Of the 16 classical barriers on the curves, 8 were under 0.1 eV, and the rest were 0.12 to 2.3 eV. So a high barrier or a small cross-section here doesn't show that the real capture is slow."}, "known_error": "A random sample, of 69 levels of 25 defects, was repeated in HSE06 in a cell about twice as large, at one k-point. In gaps over 2 eV the levels moved by 0.3% of the gap on average, the relaxation energies by 1.5% of their mean and the barriers by 5% of theirs. In narrower gaps those were 1.3%, 7% and 27%, the last mostly in a few cases. Cross-sections typically moved under twofold, but at worst by over 10⁵ (in Ge). By the later, fuller set of those repeats, about one in nine distances between the minima, and one in seven Huang–Rhys factors, moved by 10% or more. Searching 26 crossings in all coordinates changed their barriers by about 20% of their mean, and lowered 5 by over 0.1 eV. In a small cell, VASP's HSE06 repeated 172 sums of the two relaxation energies to 0.3% of their mean in the wider gaps, and to 0.5% in the narrower. In one more it ended in another electronic state, and was 55% higher. A barrier that rests on an extended curve is rough. Searching 61 defects again, with three times the random moves, found a lower state at 7 of their 183 stable charges (4%).", "definitions": "Q is the mass-weighted distance along the straight line from the higher charge's minimum (x = 0) to the lower's (x = 1). A charge's relaxation energy is its energy at the other's structure above its own minimum. Its phonon energy is from the cell's curvature along Q about that minimum, and its Huang–Rhys factor counts the phonons in its relaxation. A barrier on the curves is the least classical energy at which the two states meet, with the carrier at its band's edge. Tunnelling or a crossing off the line can make a real activation energy far lower, and a repulsive centre's field adds to it. Marcus's is (released − λ)²/4λ, for the mean relaxation energy λ, where the two are within twofold. A capture is inverted if it releases more than the final charge's relaxation energy. Light's energies are vertical ones, between the level and that band's edge. They're given where they lie in the gap and both charges keep the carrier on the defect, and don't show that it glows. A width is at half height, for a Gaussian. It takes one vibration along the line for all those in the cell, and so is narrower than they would give wherever soft and stiff ones both take part. A cross-section is for direct capture by many phonons alone, into one final structure, and is the coefficient over √(3kT/m), with the density-of-states mass. It leaves out capture through excited or hydrogen-like states, other vibrations, Auger capture and light, so a real one can be far larger. The carrier is taken to be in its band, though many oxides trap holes by themselves. A host's atom between the sites, with an empty site beside it, has sometimes just swung aside by about 1 Å, with its bonds whole. A small v is a vacancy.", "notes_with_values_in_HSE06_unless_they_name_another_method": ["Some of these results are doubtful; see the notes after them."], "band_gap_eV": {"HSE06": 1.14, "DD-r²SCAN": 1.15, "HISS": 1.42, "r²SCAN": 0.77}, "level_above_valence_band_eV": {"HSE06": 0.6, "DD-r²SCAN": 0.54, "HISS": 0.84, "r²SCAN": 0.32}, "distance_between_the_minima_u½Å": {"HSE06": 2.0, "DD-r²SCAN": 1.95, "HISS": 2.08, "r²SCAN": 1.8}, "longest_move_of_an_atom_Å": {"HSE06": 0.29, "DD-r²SCAN": 0.28, "HISS": 0.29, "r²SCAN": 0.25}, "states": [{"charge": 2, "net_spin_μB": 0, "structure_in_HSE06": "One Cl lies between the sites, with 2 Si at 2.13 to 2.15 Å. One As lies on a 4-fold site of Si, with 4 Si at 2.38 to 2.45 Å. Those two atoms are 3.18 Å apart. Of the host's other atoms, these have drawn apart: Si–Si from 2.36 to 3.95 Å.", "relaxation_energy_eV": {"HSE06": 0.27, "DD-r²SCAN": 0.26, "HISS": 0.32, "r²SCAN": 0.21}, "phonon_energy_meV": {"HSE06": 26, "DD-r²SCAN": 26, "HISS": 27, "r²SCAN": 25}, "Huang_Rhys_factor": {"HSE06": 10.0, "DD-r²SCAN": 10.0, "HISS": 12.0, "r²SCAN": 8.5}}, {"charge": 1, "net_spin_μB": 1, "structure_in_HSE06": "One Si lies between the sites, with 1 Cl at 2.29 Å, 2 Si at 2.31 to 2.37 Å and 1 As at 2.42 Å. One Cl lies between the sites, with 2 Si at 2.12 to 2.29 Å. One As lies on a 4-fold site of Si, with 4 Si at 2.37 to 2.43 Å. A 4-fold site of Si is empty, 1.08 Å from the Si, 1.31 Å from the Cl and 2.55 Å from the As.", "relaxation_energy_eV": {"HSE06": 0.16, "DD-r²SCAN": 0.17, "HISS": 0.2, "r²SCAN": 0.12}, "phonon_energy_meV": {"HSE06": 19, "DD-r²SCAN": 20, "HISS": 20, "r²SCAN": 19}, "Huang_Rhys_factor": {"HSE06": 8.5, "DD-r²SCAN": 8.4, "HISS": 9.6, "r²SCAN": 6.5}}], "electron_capture": {"reaction": "As_Si–Cl_i(+2) + e⁻ → As_Si–Cl_i(+1)", "centre": "attractive", "energy_released_eV": {"HSE06": 0.54, "DD-r²SCAN": 0.6, "HISS": 0.58, "r²SCAN": 0.46}, "barrier_rests_on_an_extended_curve_in": "HSE06, DD-r²SCAN, HISS and r²SCAN", "barrier_on_the_curves_eV": {"HSE06": "0.3 to 0.6, by where the extension begins", "DD-r²SCAN": "0.4 to 0.7, by where the extension begins", "HISS": "0.3 to 0.5, by where the extension begins", "r²SCAN": "0.3 to 0.7, by where the extension begins"}, "Marcus's_barrier_eV": {"HSE06": 0.12, "DD-r²SCAN": 0.18, "HISS": 0.1, "r²SCAN": 0.12}, "emitted_light_eV": {"HSE06": 0.37, "DD-r²SCAN": 0.44, "HISS": 0.39, "r²SCAN": 0.34}, "its_width_at_0_K_eV": {"HSE06": 0.1, "DD-r²SCAN": 0.11, "HISS": 0.11, "r²SCAN": 0.08}, "absorbed_light_that_frees_the_carrier_eV": {"HSE06": 0.81, "DD-r²SCAN": 0.87, "HISS": 0.9, "r²SCAN": 0.67}, "no_cross_section": "The curves give none."}, "hole_capture": {"reaction": "As_Si–Cl_i(+1) + h⁺ → As_Si–Cl_i(+2)", "centre": "repulsive", "energy_released_eV": {"HSE06": 0.6, "DD-r²SCAN": 0.54, "HISS": 0.84, "r²SCAN": 0.32}, "barrier_rests_on_an_extended_curve_in": "HSE06, DD-r²SCAN and r²SCAN", "barrier_on_the_curves_eV": {"HSE06": 0.08, "DD-r²SCAN": 0.06, "HISS": 0.22, "r²SCAN": 0.01}, "Marcus's_barrier_eV": {"HSE06": 0.17, "DD-r²SCAN": 0.13, "HISS": 0.33, "r²SCAN": 0.03}, "emitted_light_eV": {"HSE06": 0.33, "DD-r²SCAN": 0.28, "HISS": 0.52, "r²SCAN": 0.1}, "its_width_at_0_K_eV": {"HSE06": 0.19, "DD-r²SCAN": 0.19, "HISS": 0.21}, "absorbed_light_that_frees_the_carrier_eV": {"HSE06": 0.77, "DD-r²SCAN": 0.71, "HISS": 1.04, "r²SCAN": 0.44}, "direct_multiphonon_cross_section_at_300_K_cm²": {"HSE06": 1.9e-18, "DD-r²SCAN": 3.7e-18, "HISS": 5.2e-20, "r²SCAN": 1.4e-17}, "its_range_among_the_hybrids_in_decades": 1.9, "in_HSE06": {"coupling_eV_per_u½Å": 0.0033, "coupling_taken_at": "As_Si–Cl_i(+2)", "Sommerfeld_factor_at_300_K": 0.042, "coefficient_at_300_K_cm³_per_s": 2.9e-11, "cross_section_cm²": {"150 K": 1.5e-19, "450 K": 5.6e-18}, "its_activation_energy_near_300_K_eV": 0.08}}, "agreement_between_methods": {"the_level_lies": {"in the gap's upper half": "HSE06 and HISS", "in the gap's lower half": "DD-r²SCAN and r²SCAN"}, "the_electron's_capture_is": {"inverted": "HSE06, DD-r²SCAN, HISS and r²SCAN"}, "the_hole's_capture_is": {"inverted": "HSE06, DD-r²SCAN, HISS and r²SCAN"}, "range_of_λ_among_the_hybrids_as_percent_of_its_mean": 19}, "atoms_in_HSE06": {"orbital_that_takes_the_carrier": "By Löwdin's projections at x = 0.5 and one k-point, which can make like atoms differ, it has 26% on Si1 (mostly p), 8% on As1 (mostly p) and 5% on Si7 (mostly p), and 12% on the half of the atoms that is furthest from the defect.", "bonds_and_near_distances_that_change_most_Å_from_+2_to_+1": ["Si1–Cl1 2.127 → 2.291", "Si1–As1 2.390 → 2.425", "Si2–Cl1 2.153 → 2.123", "Si5–As1 2.452 → 2.426", "Si4–As1 2.433 → 2.410", "Si8–Si7 2.378 → 2.355"], "columns": "atom | place at x = 0, in Å from the defect's middle | move to x = 1, in Å | moments at x = 0 and 1, in μB", "nearest_atoms": ["As1 | 0.27 0.78 1.36 | 0.05 0.01 0.00 | 0.00 0.07", "Cl1 | -0.27 -0.78 -1.36 | -0.01 0.01 0.12 | 0.00 0.02", "Si1 | -1.56 -0.30 0.27 | -0.16 0.17 0.17 | 0.00 0.24", "Si2 | 0.79 -2.55 -1.98 | -0.05 0.06 0.04 | 0.00 0.02", "Si3 | -1.14 2.16 2.70 | 0.02 -0.02 -0.02 | 0.00 0.03", "Si4 | 1.70 -0.75 2.61 | 0.02 0.01 0.00 | 0.00 0.03", "Si5 | 1.68 2.01 -0.22 | 0.03 0.01 0.02 | 0.00 0.03", "Si6 | 1.90 -0.80 -3.13 | -0.03 0.01 0.03 | 0.00 0.00", "Si7 | -2.63 0.88 -1.48 | -0.01 -0.03 -0.04 | 0.00 0.07", "Si8 | -3.76 -0.70 -2.85 | -0.01 0.00 -0.02 | 0.00 0.02"]}, "curves_in_HSE06": {"columns": "x | Q in u½Å | the cell's energy in eV above its own minimum, of As_Si–Cl_i(+2) | of As_Si–Cl_i(+1). Brackets mark a point that the curve leaves out, as one charge's electrons are changing their state there or before it, and a dash one that wasn't obtained.", "points": ["-2.42 | -4.83 | 2.609 | –", "-1.83 | -3.67 | 1.420 | –", "-1.27 | -2.54 | 0.630 | (0.901)", "-0.68 | -1.37 | 0.167 | (0.437)", "0.00 | 0.00 | 0.000 | 0.164", "0.25 | 0.50 | 0.019 | 0.095", "0.50 | 1.00 | 0.074 | 0.043", "0.75 | 1.50 | 0.158 | 0.011", "1.00 | 2.00 | 0.269 | 0.000", "1.90 | 3.81 | (0.828) | 0.151", "2.78 | 5.57 | (1.528) | 0.603", "3.72 | 7.44 | (2.367) | 1.368", "4.75 | 9.52 | (3.376) | 2.393"]}, "host_crystal": {"primitive_cell_Å": ["0.0000 2.7221 -2.7221", "-2.7221 -2.7221 0.0000", "0.0000 2.7221 2.7221"], "supercell_matrix": [[-3, -6, -3], [-3, 0, 3], [-3, 0, -3]], "nearest_image_Å": 16.3, "means_over_directions_in_HSE06": {"optical_permittivity": 11.22, "static_permittivity": 11.2}, "masses_of_one_band_and_valley_in_HSE06": {"electron": {"density_of_states": 0.32, "harmonic_mean": 0.26}, "hole": {"density_of_states": 0.57, "harmonic_mean": 0.22}}}, "notes_on_the_results": {"notes_with_values_in_HSE06_unless_they_name_another_method": ["As_Si–Cl_i(+1) is never the lowest charge (a negative U), by at least 0.14 eV: +2 and 0 are equal at 0.46 eV from the valence band's edge.", "In the search for starts this pair at +2 lay above its separated parts at every Fermi level, so there it isn't bound, and would last only while they can't move."]}, "run_times": ["HSE06 relaxation and search for lower electronic states in our DFT code, 3 runs (217 atoms): 35 to 45 s each on one H100.", "HSE06 in our DFT code: both charges' relaxations, the points of both curves, and the searches for lower electronic states (217 atoms): 355 s on one H100.", "HSE06 relaxation of the perfect supercell, and band edges in the primitive cell, in our DFT code (216 atoms): 16 s on one H200.", "HSE06 electron–phonon couplings with the band edges in our DFT code (217 atoms): 345 s on one H100.", "DD-r²SCAN in our DFT code: both charges' relaxations, the points of both curves, and the searches for lower electronic states (217 atoms): 488 s on one H100.", "DD-r²SCAN relaxation of the perfect supercell, and band edges in the primitive cell, in our DFT code (216 atoms): 20 s on one H200.", "HISS in our DFT code: both charges' relaxations, the points of both curves, and the searches for lower electronic states (217 atoms): 418 s on one H100.", "HISS relaxation of the perfect supercell, and band edges in the primitive cell, in our DFT code (216 atoms): 29 s on one H200.", "r²SCAN in our DFT code: both charges' relaxations, the points of both curves, and the searches for lower electronic states (217 atoms): 3,075 s on 32 vCPUs (AMD EPYC 9755).", "r²SCAN relaxation of the perfect supercell, and band edges in the primitive cell, in our DFT code (216 atoms): 44 s on 32 vCPUs (AMD EPYC)."]}